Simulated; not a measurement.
{"formula": "RbPbMoF6", "space_group": "Imma", "property": "magnetic ground state among collinear orders", "method": {"name": "r²SCAN+U (U = 2.7 eV on Mo)", "program": "dft", "known_error": "On oxides and halides with a U in our tests, it told rightly whether a magnet has a net moment or is an antiferromagnet in 158 of 184, missed measured ordered moments by 0.3 μB on average, and gave an order to 10 of 11 that really have none. Its competing phases and elements may have used any of our builds. Put on one zero, their energies agreed within 0.13 meV per atom in nine of ten, but about one magnetic run in fifty ended in another state."}, "notes": ["The moments are spins alone, and a site's is that within a sphere whose radius is about 0.4 of its atom's shortest bond. That holds only a third to three quarters of a 4d or 5d ion's spin.", "A label such as F1 counts that element's sites, in the structure's order.", "The values with spin–orbit coupling rest on a further run, with no atom moved and the spins started along c. All the others leave it out.", "The gap in r²SCAN+U may be too narrow, but a U on Mo or W can also open a gap in a crystal that is really a metal."], "caution": "Some of these results are doubtful; see the notes after them.", "structure": {"cell": {"a": 7.669, "b": 7.992, "c": 10.776}, "sites": [["Rb", "4e", 0, 0.25, 0.5943], ["Pb", "4a", 0, 0, 0], ["Mo", "4c", 0.25, 0.25, 0.25], ["F", "4e", 0, 0.25, 0.1755], ["F", "4e", 0, 0.25, 0.8762], ["F", "16j", 0.2148, 0.071, 0.3833]], "relaxed_in": "r²SCAN+U (U = 2.7 eV on Mo)", "starting_structure": "a calculated one from the Alexandria database"}, "values": {"magnetic_order": "ferromagnetic", "kind_of_order_is_decided_in_this_method": false, "net_moment_μB_per_formula_unit": 3.0, "magnetisation_T": 0.21, "site_moments_μB": {"Mo": 1.71, "F1": 0.04, "F3": 0.04}, "with_spin_orbit": {"sizes_of_spin_moments_μB": {"Mo": 1.71}, "net_spin_moment_μB_per_formula_unit": 3.0}, "without_it_on_the_same_k_points": {"sizes_of_spin_moments_μB": {"Mo": 1.71}, "net_spin_moment_μB_per_formula_unit": 3.0}, "list_of_orders": [{"order": "spins opposed in none of the Mo–Mo pairs at 3.83 Å and all at 6.71 Å", "energy_meV_per_magnetic_atom": -0.2}, {"order": "spins opposed in none of the Mo–Mo pairs at 3.83 Å and half at 6.71 Å", "energy_meV_per_magnetic_atom": -0.1}, {"order": "parallel spins", "energy_meV_per_magnetic_atom": 0}, {"order": "spins opposed in half of the Mo–Mo pairs at 3.83 Å and half at 6.71 Å", "energy_meV_per_magnetic_atom": 1.0}, {"order": "spins opposed in all of the Mo–Mo pairs at 3.83 Å and none at 6.71 Å", "energy_meV_per_magnetic_atom": 1.8}]}, "ground_state": {"method": "r²SCAN+U", "program": "dft", "energy_above_hull_meV_per_atom": 31}, "notes_on_the_results": {"notes": ["By their coarse meshes of k-points, the list's energies can be several meV off.", "The magnetic order is undecided, since the lowest states are too close to rank with confidence. One of them has opposed spins and no net moment, and the values are for another.", "No state is clearly lower than this one, of those found from nine collinear starts. The list's distances and energies, per Mo, are from rougher runs with fewer k-points, on the structure relaxed from parallel spins. With the full k-points, and relaxed only where that promised a gain, the best other state lies 0.2 meV per Mo lower. That is so slight that parallel spins are shown by convention. The gap depends on the order: in r²SCAN+U and on the same k-points, another state, with opposed spins and no net moment, has a gap that is 0.11 eV wider. In the rougher runs, an opposed order at +2.0 meV per Mo has a gap in r²SCAN+U that is 0.21 eV wider than parallel spins'. The list leaves out further states, from +1.9 up."]}}